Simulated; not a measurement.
{"formula": "Ba2GeSb4S10", "space_group": "P4_2/mbc", "property": "point defect", "of": {"defect": "Sn on Sb's site", "site": ["Sb", "8h", 0.1309, 0.4126, 0]}, "method": {"name": "HSE06 supercell at one k-point, with the atoms held where r²SCAN+rVV10 left them after a search in PBEsol, and corrected for its size", "program": "VASP 6.6.1, with our DFT code for the band gap and the permittivities, and pydefect 0.10.1 for the correction", "known_error": "Twenty donors' levels were 0.13 eV from measured ones on average, but the eight deeper than 0.1 eV were 0.3 off and the worst 1.2; it binds localised holes less deeply than our study in r²SCAN, by up to 2 eV in the widest gaps."}, "notes": ["Charges from +1 to −1 were calculated, in a supercell of 68 atoms whose images lie 11.4 Å apart. There, at one mean-value k-point, away from Γ, VASP relaxed eleven defect structures with PBEsol, and then, with r²SCAN+rVV10, the best at each charge that the defect held. A relaxation stops, often at its first step in the second functional, once it is predicted to gain under 4 meV more in the first or 8 meV in the second, and that gain is counted. One that runs out of steps may have up to 50 meV left. The size correction (after Kumagai and Oba) uses a static permittivity of 18 to 26 by axis. Of two sites it is on the one that is lowest at a charge of −1, by 0.11 eV in PBEsol. Its other charges were started only there, and on another site its levels may differ.", "VASP then ran HSE06 on four of the defect's structures and on the perfect cell, with the atoms held. Those are the states that were stable in r²SCAN or might become so, and the hybrid hasn't tested any other charge. The valence-band top is the perfect cell's highest level, moved by r²SCAN's step from its k-point to the true top, and the gap of 1.9 eV is HSE06's by our DFT code. These values leave out spin–orbit coupling, which hardly changes the ground state's gap.", "Only the nearest neighbours are listed, so longer bonds may be left out.", "The remaining notes are on the crystal's structure and ground state.", "The gap in r²SCAN+rVV10 is typically 20 to 30% too narrow, by our tests."], "caution": "Some of these results are doubtful; see the notes after them.", "structure": {"cell": {"a": 11.393, "c": 13.569}, "sites": [["Ba", "8g", 0.2334, 0.7334, 0.25], ["Ge", "4b", 0, 0, 0.25], ["Sb", "8h", 0.039, 0.845, 0], ["Sb", "8h", 0.1309, 0.4126, 0], ["S", "8h", 0.2306, 0.7437, 0], ["S", "16i", 0.0192, 0.1531, 0.3492], ["S", "16i", 0.021, 0.3185, 0.1335]], "relaxed_in": "r²SCAN+rVV10", "starting_structure": "a measured one from the Crystallography Open Database"}, "values": {"host_band_gap_eV": 1.85, "stable_charges": null, "transition_levels": [{"charges": "+1/-1", "above_valence_band_eV": null, "below_conduction_band_eV": null}]}, "ground_state": {"method": "r²SCAN+rVV10", "program": "our DFT code", "energy_above_hull_meV_per_atom": 0, "magnetic_order": "none"}, "notes_on_the_results": {"notes": ["As the Fermi level rises through the gap, the defect's charge seems to go from +1 to −1. (+1/−1) isn't settled: at a charge of 0, the study in r²SCAN, with self-interaction taken out, traps its hole, and the hybrid binds it less than that study does, and by under 0.6 eV if at all, on a structure from that study. Whatever that state's energy, the charges +1 and −1 cross 0.33 eV above the valence-band top and 1.53 eV below the conduction-band bottom, so the acceptor level is at least that deep. The charge of +1 may not be stable at all, since the state at a charge of 0 may lie lower.", "Counting from the valence-band top, the study from r²SCAN+rVV10's energies, in the same gap, has (0/−1) at 0.38 eV. That study's energy at a charge of 0 isn't plain r²SCAN's, whose self-interaction tends to spread a carrier. The trapped hole's energy is taken from its orbital, as calculated in the same structure without that carrier.", "At a charge of −1, it has 3 S at 2.59 Å, where Sb had 3 S at 2.45 to 2.49 Å. At a charge of +1, it has 5 S at 2.58 to 2.90 Å, where Sb had 3 S at 2.45 to 2.49 Å, and lies 0.7 Å off the site, and 2 S atoms have moved 0.9 to 1.0 Å off their sites, and two S have formed a bond of 2.10 Å.", "With self-interaction taken out, the study in r²SCAN traps a hole 0.38 eV from the valence-band top, at a charge of 0. Methods can differ by half an eV or more on such a carrier, even on one structure.", "These further numbers aren't settled. A state at a charge of 0 isn't counted, since a carrier is bound less than in r²SCAN with its self-interaction taken out. If it is counted, then by HSE06's own states, at +1, 0 and −1, the metastable (0/−1) lies 0.29 eV above the valence-band top.", "No starting structure put a second hole into the first one's distortion, so a state with two may lie lower than any here, which would deepen its level or add one."]}, "run_times": {"this_property": ["Our DFT code, r²SCAN single point, 2 runs (68 atoms): 13 s (8 k-points) and 27 s (36 k-points) on 16 vCPUs (AMD EPYC).", "Our DFT code, r²SCAN single point with band energies, 3 runs (68 atoms): from 19 s (8 k-points, bands at 3 k-points) to 44 s (8 k-points, bands at 21 k-points) on 16 vCPUs (AMD EPYC), summing to 94 s.", "Our DFT code, HSE06 single point (68 atoms, 2 k-points): 6.5 min on 32 vCPUs (AMD EPYC).", "Our DFT code, r²SCAN DFPT Γ-point phonons, permittivity and Born charges with their ground state (68 atoms, 3×3×3 k-mesh, further k-points of its own for the field's response): 12 min on 16 vCPUs (AMD EPYC).", "pydefect, finite-size charge corrections, 18 runs: 2 to 4 s each on 4 vCPUs, summing to 47 s.", "Its runs, timed or not, include those on the perfect crystal, and the semilocal search for the defect's structures."]}}